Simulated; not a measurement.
{"formula": "CaSnO3", "space_group": "C2/c", "property": "band gap", "method": {"name": "HSE06, without phonons or spin–orbit coupling, but for the values that name the coupling", "program": "dft", "known_error": "In our tests on 31 oxides and halides of Zn, Cd, Ga, In, Ge, Sn or Sb, HSE06's gap was nearly always narrower than the measured one, by 0.55 eV on average."}, "notes": ["The change that spin–orbit coupling makes to the gap is from HSE06 made self-consistent with it.", "Coordinates of k are in the reciprocal axes of the conventional cell."], "values": {"band_gap_eV": 4.0, "gap_type": "indirect", "valence_top_at": "zone-boundary point k = (1, 0, 0)", "conduction_bottom_at": "Γ", "least_direct_gap_eV": 4.07, "least_direct_gap_at": "Γ", "band_gap_with_spin_orbit_eV": 4.0, "least_direct_gap_with_spin_orbit_eV": 4.07}, "measured": ["Measured on CaSnO3 (orthorhombic perovskite): band gap 4.4 eV.", "Measured on CaSnO3 (perovskite, Pnma): optical gap 4.44 eV."], "structure": {"cell": {"a": 9.719, "b": 5.644, "c": 9.68, "beta": 109.43}, "sites": [["Ca", "8f", 0.1362, 0.2247, 0.6353], ["Sn", "4c", 0.25, 0.25, 0], ["Sn", "4e", 0, 0.2599, 0.25], ["O", "8f", 0.0708, 0.2406, 0.0707], ["O", "8f", 0.1523, 0.4841, 0.8368], ["O", "8f", 0.1596, 0.0164, 0.3521]], "relaxed_in": "r²SCAN", "starting_structure": "a calculated one from the Alexandria database"}, "ground_state": {"method": "r²SCAN", "program": "dft", "energy_above_hull_meV_per_atom": 30, "band_gap_eV": 3.05, "band_gap_with_spin_orbit_eV": 3.06, "magnetic_order": "none"}, "notes_on_the_results": {"notes": ["The remaining notes are on the crystal's structure and ground state.", "The crystal lies 30 meV per atom above another structure of this formula, a measured one (COD 9015404) in space group Pnma."]}, "run_times": {"this_property": ["HSE06 single point with band energies, 2 runs (20 atoms): 12 s (18 k-points, bands at 1 k-point) and 20 s (24 k-points, bands at 2 k-points) on 16 vCPUs (AMD EPYC).", "HSE06+SOC single point with band energies (20 atoms, 18 k-points, bands at 1 k-point): 91 s on 16 vCPUs (AMD EPYC).", "Together these used 33 vCPU-minutes."]}}